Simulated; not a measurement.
{"property": "binding of a point defect to a dislocation", "host": "BAs", "host_structure": "zinc-blende", "dislocation": "90° Shockley partial", "burgers_vector": "1/6⟨112⟩, 1.95 Å long", "line": "⟨110⟩", "glide_plane": "{111}", "core": "As core", "form": "glide set, with the double-period reconstruction", "defect": "Mn in place of B", "series": ["Substitutes for B, and its vacancy, at the 90° Shockley partial (As core; double period) in BAs, by defect", "Mn in place of B at the dislocations of BAs, by dislocation"], "definition": "The defect's energy in the perfect crystal less that at its best place found at the core, each over the same cell without it, so that a positive value means attraction. The defect is defined by the atoms added and removed, and may take any shape. The main value has the Fermi level 15% of the way up each method's own gap, which is about as near to the middle as the clean cores stay neutral in both r²SCAN and HSE06, and on each side the charge that HSE06 makes stable there, among those found. The cores' own bands keep their filling.", "cell": "A periodic cell of 576 atoms, 13.5 Å long along the line, has two straight dislocations of opposite sign, joined by a ribbon of intrinsic stacking fault. Each lies 17 Å from the nearest other, and the cell was strained to cancel its mean stress, except along the line. The two cores are chemically unlike, and can carry opposite charges, which shifts each one's electrostatic potential. One dislocation takes the defect.", "method": "Plane-wave PAW DFT in our DFT code, at 0 K, with no vibrations or spin–orbit coupling. Every run has a cutoff of 330 eV (the middle of its fade, and below the program's default for many elements), with our DFT code's larger frozen core for As, and Gaussian smearing of 0.01 eV. r²SCAN relaxed the structures, at its own lattice. The values in HSE06 and a dielectric-dependent r²SCAN hybrid (10.7% exact exchange, which is 1/ε∞ in r²SCAN) are single points on those. Each supercell's energy follows our DFT code's search for lower electronic states, magnetic ones included. The reference is a perfect supercell of 576 atoms with the same length along the line. Forces are under 0.02 eV/Å, at the k-point (¼, ¼, ¼). Charged cells have Kumagai and Oba's correction, with r²SCAN's static permittivity (a mean of 9.4), and the two cells are aligned by the potential at the atoms farthest from the cores. A charge counts only where our own test finds its carriers bound to the defect, and not spread through the cell or along a core. A carrier that only a hybrid's own relaxation would trap is missed.", "search": "At the core the learned potential PET-OMat made 65 relaxations, from unlike sites and from random leaps. At each charge of the main search another learned potential relaxed 45 starts. DFT relaxed 20 structures: the lowest of those and some sites picked for their strain or bonding, and at other charges its own lowest and some with a bond opened. The perfect crystal was searched likewise, with 9 in DFT.", "known_errors": "This kind of calculation missed its small check against measurements. In Si, r²SCAN binds neutral O 44% and neutral B 90% more strongly than measured, and neutral Au 53% more weakly, though measurements average over sites. A weaker check of sites, mostly against images of nitride alloys, passed with 9 of 10: in eight cases in GaN, AlN and diamond (four from one experiment) r²SCAN puts the solute on the observed side of the core, as its size alone would, and in GaN it picks the dislocation that gathers more Al, but not the one that gathers more Mg. Binding energies in other hosts, and the charge levels, are unchecked. In 15 repeats, a cell with 1.8 times the atoms changed r²SCAN's binding by 0.025 eV (3%) on average, and by up to 0.08 eV (20%) for a charged dopant in GaAs. In 5, a longer line changed it by 0.016 eV (1%) on average. In 29 random cases, two searches from different seeds, one twice as wide and neither with exchanges of atoms, gave main values within 0.05 eV in 25. For a vacancy and an interstitial in SiC they differed by 0.6 and 0.7 eV (19 and 66%). In 6 cases the energy at some charge differed by over 0.1 eV, so the other charges and the levels are less sure. On 67 bindings in 14 semiconductors, r²SCAN in VASP differed by 0.024 eV (2%) on average, and at most by 0.18 eV (43%), for Cu in InP. That leaves out five in which VASP ended in another spin state, and those in which it gave no value. In 58 tests of r²SCAN, PBEsol and RPBE on small cells, these settings gave forces within 0.5% of those at 600 eV with the default cores.", "doubts": ["A charged defect's binding here includes the electrostatic potential of a charged line, which depends on the distance to the other core, and in a real crystal on its screening.", "Some of these results are doubtful; see the notes after them."], "charge": {"at_the_core": -2, "in_the_perfect_crystal": 0}, "binding_energy_eV": {"r²SCAN": 2.49, "HSE06": 2.16, "dielectric-dependent r²SCAN hybrid": 2.21}, "agreement": "All find attraction. They span 0.33 eV, or 14% of their mean size.", "by_charge": {"+2": {"r²SCAN at the core": "leaves holes in a band", "r²SCAN in the perfect crystal": "4 As at 2.30–2.31 Å, 2.0 μB, and metastable, as freeing carriers to a band gains 0.21 eV"}, "+1": {"r²SCAN at the core": "not calculated", "r²SCAN in the perfect crystal": "4 As at 2.29–2.32 Å, 3.0 μB"}, "0": {"r²SCAN at the core": "4 As at 2.37–2.40 Å, 4.0 μB, and metastable, as freeing carriers to a band gains 0.28 eV", "r²SCAN in the perfect crystal": "4 As at 2.31 Å, 4.0 μB"}, "−1": {"r²SCAN at the core": "4 As at 2.37–2.40 Å, 5.0 μB, and metastable, as freeing carriers to a band gains 0.42 eV", "r²SCAN in the perfect crystal": "4 As at 2.31 Å, 5.0 μB"}, "−2": {"r²SCAN at the core": "5 As at 2.31–2.60 Å, 4.0 μB", "r²SCAN in the perfect crystal": "leaves electrons in a band"}, "−3": {"r²SCAN at the core": "5 As at 2.24–2.63 Å, 3.0 μB, but not stable while the clean core is neutral, so the core itself may hold these carriers", "r²SCAN in the perfect crystal": "not calculated"}}, "charge_levels": {"about": "Transitions between the charges that count, in eV above the perfect crystal's valence edge, so with no shallow, hydrogen-like ones. HSE06 has only the charges that r²SCAN makes stable, or nearly so, in or near its gap, at the core or in the crystal. The core's are given only within the window in which the clean core stays neutral, as judged by the clean array's bands and by opening a bond to trap two carriers. Here it's narrowed by a deeper trap, which separate runs found by relaxing a guest's charged form without the guest.", "r²SCAN": {"crystal's_gap": 1.4, "in_the_perfect_crystal": {"+1/0": 0.05, "0/−1": 0.48}, "window": [0.11, 0.23], "at_the_core": "none found", "binding_eV_with_the_Fermi_level_at_the_window's_ends": [2.29, 2.53]}, "HSE06": {"crystal's_gap": 1.84, "in_the_perfect_crystal": {"+1/0": 0.05, "0/−1": 0.51}, "window": [0.13, 0.6], "at_the_core": "none found", "binding_eV_with_the_Fermi_level_at_the_window's_ends": [1.9, 2.72]}}, "by_place": {"about": "r²SCAN's binding at each unlike place that it relaxed, with the charge 0 there and in the perfect crystal. It leaves out 2 where the defect didn't hold that charge or the other dislocation changed, which may be lower.", "columns": ["x from the core's middle (Å)", "y", "the clean site's volume (% over the crystal's)", "nearest atoms", "binding (eV)"], "rows": [[2.1, 2.6, 9.9, "4 As at 2.37–2.40 Å", 1.8], [9.0, 8.4, 0.3, "4 As at 2.30–2.33 Å", 0.08, "between the dislocations"], [-2.7, -2.8, -4.3, "4 As at 2.26–2.32 Å", -0.43]]}, "structures_in_r²SCAN": {"about": "Of the main states. Atoms are given in Å from the guest, with z along the line, and at the core y normal to {111}. The crystal's nearest neighbours are 2.07 Å apart. A Löwdin charge depends on its basis, and suits only a comparison of the two places.", "clean_core": {"period_ang": 6.77, "in_6.77_ang_of_line": {"rings_of_3_4_5_or_7_atoms": {"5": 4, "7": 8}, "atoms_without_their_four_usual_neighbours": {"As bonded to 1 As and 3 B": 4}}, "shortest_and_longest_bonds_ang": {"B–As": [2.02, 2.24], "As–As": [2.54, 2.55]}, "least_and_greatest_bond_angle_deg": [94, 134]}, "at_the_core": {"ang_from_the_core's_middle": 0.4, "side": "level with its middle", "clean_site's_Voronoi_volume_percent_over_the_crystal's": 1.9, "clean_site's_neighbours": {"As": 4}, "electron's_potential_energy_at_the_clean_site_over_the_far_atoms'_eV": -0.83, "nearest_atoms": "5 As at 2.31–2.60 Å", "ang_off_its_site": 0.65, "host_atoms_that_moved_over_0.3_bonds": 2, "Lowdin_charge_e": 0.89, "moment_added_to_the_cell_muB": 4.0, "guest's_Hirshfeld_moment_muB": 3.6, "charge_correction_eV": 0.35, "atoms": ["Mn 0.00 0.00 0.00", "As 0.31 -0.69 2.18", "As 0.31 -0.69 -2.18", "As -0.14 2.39 0.00", "As 2.51 -0.59 0.00", "As -2.55 -0.54 0.00", "B -0.03 -2.67 1.77", "B -0.03 -2.67 -1.77", "As 0.85 -3.32 0.00", "B 1.91 2.99 0.00", "B -0.79 0.22 3.54", "B -0.79 0.22 -3.54", "B -1.20 3.01 1.69", "B -1.20 3.01 -1.69"]}, "in_the_perfect_crystal": {"nearest_atoms": "4 As at 2.31 Å", "ang_off_its_site": 0.02, "host_atoms_that_moved_over_0.3_bonds": 0, "Lowdin_charge_e": 0.88, "moment_added_to_the_cell_muB": 4.0, "guest's_Hirshfeld_moment_muB": 3.64, "relaxation_volume_from_the_cell's_pressure_ang3": 16.1, "atoms": ["Mn 0.00 0.00 0.00", "As -2.18 -0.76 0.04", "As 0.00 2.30 -0.06", "As 1.10 -0.83 1.85", "As 1.15 -0.75 -1.86", "B 0.01 -0.02 3.40", "B -0.98 2.79 1.69", "B 0.03 0.00 -3.42", "B -2.97 0.00 -1.71", "B -1.98 -2.81 0.01", "B 1.02 -2.80 -1.71", "B 1.99 2.80 -0.03", "B 2.99 -0.02 1.70", "B -3.01 -0.01 1.73", "B -0.99 2.85 -1.75", "B 1.02 -2.86 1.74", "B 3.04 -0.01 -1.75"]}}, "notes_on_the_results": {"doubts": ["Atoms over two bonds from the defect moved by up to 0.9 Å, so the core has shifted or been rebuilt, and the value holds for one defect in each 14 Å of line."]}, "run_times": ["r²SCAN relaxation of the host alone in the dipole's cell, with a search for lower electronic states, in our DFT code (576 atoms): 20 s on one H100.", "a search of a defect's sites and shapes, with the learned potential PET-OMat, 2 runs (576 atoms): 217 to 300 s each on 16 vCPUs (AMD EPYC 9755).", "r²SCAN relaxation of the defect in the dipole's cell, with a search for lower electronic states, in our DFT code, 20 runs (576 atoms): 34 to 55 s each on one H100.", "relaxations with a learned potential, and not DFT, 10 runs (576 atoms): 3 to 13 s each on one shared H100.", "r²SCAN relaxation of the host after the guest has left, in the dipole's cell, with a search for lower electronic states, in our DFT code, 4 runs (576 atoms): 22 to 24 s each on one H100.", "HSE06 single point of the defect in the dipole's cell, with a search for lower electronic states, in our DFT code, 3 runs (576 atoms): 71 to 92 s each on one H100.", "HSE06 single point of the host alone in the dipole's cell, with a search for lower electronic states, in our DFT code (576 atoms): 34 s on one H100.", "r²SCAN relaxation of carriers that the clean core traps, in the dipole's cell, with a search for lower electronic states, in our DFT code, 2 runs (576 atoms): 22 s each on one H100.", "HSE06 single point of carriers that the clean core traps, in the dipole's cell, with a search for lower electronic states, in our DFT code (576 atoms): 34 s on one H100.", "dielectric-dependent r²SCAN hybrid single point of the defect in the dipole's cell, with a search for lower electronic states, in our DFT code (576 atoms): 87 s on one H100.", "dielectric-dependent r²SCAN hybrid single point of the host alone in the dipole's cell, with a search for lower electronic states, in our DFT code (576 atoms): 42 s on one H100.", "r²SCAN relaxation of the host alone in the perfect supercell, with a search for lower electronic states, in our DFT code (576 atoms): 20 s on one H100.", "r²SCAN relaxation of the defect in the perfect supercell, with a search for lower electronic states, in our DFT code, 9 runs (576 atoms): 35 to 65 s each on one H100.", "HSE06 single point of the defect in the perfect supercell, with a search for lower electronic states, in our DFT code, 4 runs (576 atoms): 90 to 131 s each on one H100.", "HSE06 single point of the host alone in the perfect supercell, with a search for lower electronic states, in our DFT code (576 atoms): 38 s on one H100.", "dielectric-dependent r²SCAN hybrid single point of the defect in the perfect supercell, with a search for lower electronic states, in our DFT code (576 atoms): 116 s on one H100.", "dielectric-dependent r²SCAN hybrid single point of the host alone in the perfect supercell, with a search for lower electronic states, in our DFT code (576 atoms): 47 s on one H100."]}